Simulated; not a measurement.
{"formula": "ZnSb", "space_group": "Pbca", "property": "the elastic constants, and the bulk, shear and Young's moduli", "method": {"name": "small strains, starting from the crystal as relaxed in r²SCAN", "program": "our DFT code", "run_in": "r²SCAN", "as_run": ["Our DFT code strained the relaxed crystal, in r²SCAN."], "in_general": "The cell is strained slightly along each independent direction, its atoms are relaxed, and the elastic constants are read from the stresses, in the ground state's own method and magnetic order. The moduli are Hill's means for a dense polycrystal at 0 K. They say how a perfect crystal gives at first, and nothing of when it yields or breaks. Our DFT code, VASP or ABINIT gives the forces and stresses, and our own scripts fit the constants to them. Outside our DFT code they also relax the atoms, and they correct VASP's stress for its cutoff."}, "notes": ["Our DFT code strained the relaxed crystal, in r²SCAN."], "structure": {"cell": {"a": 6.22, "b": 7.729, "c": 8.138}, "sites": [["Zn", "8c", 0.0366, 0.1041, 0.1269], ["Sb", "8c", 0.1416, 0.5832, 0.8914]], "relaxed_in": "r²SCAN", "starting_structure": "a measured one from the Crystallography Open Database"}, "values": {"bulk_modulus_in_GPa": 55, "shear_modulus_in_GPa": 35, "Young's_modulus_in_GPa": 87}, "notes_on_the_results": {"notes": ["Elastic constants in GPa (atoms relaxed under strains of about 1%, x along a and y in the plane of a and b): C₁₁ = 99.4, C₁₂ = 32.7, C₁₃ = 32.6, C₂₂ = 112, C₂₃ = 28.2, C₃₃ = 100, C₄₄ = 23.2, C₅₅ = 47.3, C₆₆ = 37.7.", "A polycrystal, by Hill's mean: bulk modulus 55.3 GPa, shear modulus 35.2 GPa, Young's modulus 87.0 GPa, Poisson's ratio 0.24."]}, "run_times": {"this_calculation": ["Our DFT code, r²SCAN relaxation in a fixed cell for the elastic constants, 7 runs (16 atoms, 160 k-points): from 45 s (3 steps) to 2.0 min (5 steps) on 16 vCPUs, summing to 11 min."]}}